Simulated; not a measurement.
{"formula": "BaNi2P2", "space_group": "Fddd", "property": "electric field gradients and quadrupole couplings", "method": {"name": "r²SCAN", "program": "our DFT code", "known_error": "In our tests on 74 crystals, 83 quadrupole couplings of various elements lay typically 10% from the measured ones, and within 25% four times in five, though small ones can be far off."}, "notes": ["The gradients are for atoms at rest. Vzz is the tensor's principal value of largest size. A coupling is the size of eQVzz/h, for the isotope's tabulated quadrupole moment Q (Stone, IAEA, INDC(NDS)-0833, 2021).", "The gradient at Ni is less sure than the known error says. In our repeats of gradients over 0.3 × 10²¹ V/m² that passed our other checks, our DFT code's and VASP's sizes differed by over a quarter at 17 of 48 sites of Ni and 12 of 44 of Ir, against 4% of all others."], "caution": "Some of these results are doubtful; see the notes after them.", "values": {"sites": {"Ba": {"Vzz_1e21_V_per_m2": -1.37, "asymmetry": 0.61, "Vzz_axis": "along a", "isotope": "137Ba", "quadrupole_coupling_size_MHz": 7.8, "highest_NQR_line_MHz": 4.13}, "Ni": {"Vzz_1e21_V_per_m2": 0.65, "asymmetry": 0.34, "isotope": "61Ni", "quadrupole_coupling_size_MHz": 2.54, "highest_NQR_line_MHz": 1.29}, "P": {"Vzz_1e21_V_per_m2": 1.78, "asymmetry": 0.07}}}, "structure": {"origin_choice": 2, "cell": {"a": 6.487, "b": 10.595, "c": 10.511}, "sites": [["Ba", "8a", 0.125, 0.125, 0.125], ["Ni", "16f", 0.125, 0.4986, 0.125], ["P", "16g", 0.125, 0.125, 0.4542]], "relaxed_in": "r²SCAN", "starting_structure": "a calculated one from the Alexandria database"}, "ground_state": {"method": "r²SCAN", "program": "our DFT code", "energy_above_hull_meV_per_atom": 29, "magnetic_order": "none"}, "notes_on_the_results": {"notes": ["At Ni and P, a coarser mesh of k-points may change the gradient by up to a quarter, or by 0.04 × 10²¹ V/m² where it is small.", "The remaining notes are on the crystal's structure and ground state.", "The crystal lies 29 meV per atom above another structure of this formula, one from the Materials Project in space group I4/mmm."]}, "run_times": {"this_property": ["Our DFT code, r²SCAN single point with electric field gradients, 2 runs (10 atoms): 11 s (1,008 k-points) and 23 s (13×13×13 k-mesh) on 16 vCPUs (AMD EPYC)."]}}